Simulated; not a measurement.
{"formula": "HgIn2Se4", "space_group": "I-4", "property": "Seebeck coefficient against doping and temperature", "of": {"carriers": "holes"}, "method": {"name": "Boltzmann equation at a constant relaxation time, on r²SCAN's bands with spin–orbit coupling and without rVV10", "program": "The DFT code and BoltzTraP2 26.3.1", "known_error": "In our tests on 18 doped crystals with gaps under 1 eV in r²SCAN, it missed 76 measured coefficients by 24 μV/K in the median, and nine in ten by under 100."}, "notes": ["BoltzTraP2 interpolated the bands from 127 k-points that symmetry leaves distinct, and misses further points near the edges by about 1 meV.", "Each mass is that of one parabolic band with as many holes and the same conductivity or Seebeck coefficient.", "The values without an axis are for grains of all orientations side by side.", "While one sign of carrier conducts, the coefficient depends on how the relaxation time changes with energy, and not on its length. The second set of values has scattering in proportion to the density of states, which in doped crystals missed measurements by more, nearly always falling short, and sometimes had the wrong sign.", "Doping only moves the Fermi level in the static crystal's bands, which is crude at 10²¹ per cm³. Phonon drag and polarons are left out, and whether the crystal can be so doped or so heated isn't calculated.", "The remaining notes are on the crystal's structure and ground state.", "Without spin–orbit coupling, a narrow gap in r²SCAN+rVV10 of a compound of Sb, Te, Hg or Tl can be too wide as well as too narrow.", "With spin–orbit coupling a gap in r²SCAN+rVV10 is usually too narrow, so it needn't be nearer the real one than the gap without."], "caution": "Some of these results are doubtful; see the notes after them.", "values": {"net_doping_per_cm3": [1e+18, 1e+19, 1e+20, 1e+21], "seebeck_coefficient_microvolt_per_K": {"300 K": [441, 264, 142, 56], "600 K": [611, 416, 240, 105], "900 K": [630, 496, 306, 143]}, "seebeck_coefficient_with_scattering_by_density_of_states_microvolt_per_K": {"300 K": [303, 125, 48, 20], "600 K": [459, 267, 116, 41], "900 K": [-105, 345, 181, 64]}, "seebeck_coefficient_by_axis_microvolt_per_K": {"a": {"300 K": [430, 254, 139, 54], "600 K": [604, 410, 235, 100], "900 K": [619, 488, 298, 135]}, "c": {"300 K": [477, 293, 150, 61], "600 K": [629, 433, 251, 116], "900 K": [654, 512, 321, 158]}}, "conductivity_over_relaxation_time_1e18_per_ohm_m_s": {"300 K": [0.042, 0.39, 3.1, 26], "600 K": [0.031, 0.31, 2.9, 25], "900 K": [0.028, 0.27, 2.6, 23]}, "conductivity_over_relaxation_time_by_axis_1e18_per_ohm_m_s": {"a": {"300 K": [0.049, 0.44, 3.3, 27], "600 K": [0.033, 0.33, 3.0, 25], "900 K": [0.029, 0.28, 2.7, 23]}, "c": {"300 K": [0.03, 0.29, 2.7, 25], "600 K": [0.027, 0.27, 2.6, 24], "900 K": [0.026, 0.25, 2.5, 23]}}, "undoped_seebeck_coefficient_microvolt_per_K": {"600 K": -586, "900 K": -392}, "undoped_seebeck_coefficient_with_scattering_by_density_of_states_microvolt_per_K": {"600 K": -780, "900 K": -515}, "undoped_seebeck_coefficient_by_axis_microvolt_per_K": {"a": {"600 K": -592, "900 K": -402}, "c": {"600 K": -569, "900 K": -365}}, "undoped_conductivity_over_relaxation_time_1e18_per_ohm_m_s": {"600 K": 0.00041, "900 K": 0.017}, "undoped_conductivity_over_relaxation_time_by_axis_1e18_per_ohm_m_s": {"a": {"600 K": 0.00045, "900 K": 0.018}, "c": {"600 K": 0.00033, "900 K": 0.014}}, "undoped_carriers_of_each_sign_per_cm3": {"600 K": 1800000000000000.0, "900 K": 8.2e+16}, "fermi_level_below_the_valence_band_top_eV": {"300 K": [-0.06, 0.01, 0.09, 0.27], "600 K": [-0.2, -0.08, 0.05, 0.25], "900 K": [-0.38, -0.21, -0.02, 0.22]}, "conductivity_mass_in_electron_masses": {"300 K": [0.66, 0.73, 0.91, 1.1], "600 K": [0.91, 0.92, 0.97, 1.1], "900 K": [1.0, 1.0, 1.1, 1.2]}, "seebeck_mass_in_electron_masses": {"300 K": [0.66, 0.76, 1.2, 1.9], "600 K": [1.2, 1.3, 1.4, 1.9], "900 K": [1.6, 1.6, 1.6, 1.9]}, "highest_power_factor_over_relaxation_time_1e10_W_per_m_K2_s": {"300 K": 8.3, "600 K": 27, "900 K": 47}, "doping_at_that_power_factor_per_cm3": {"300 K": 8e+20, "600 K": 1e+21, "900 K": 1e+21}, "seebeck_coefficient_at_that_power_factor_microvolt_per_K": {"300 K": 62, "600 K": 107, "900 K": 143}, "with_a_coefficient_of_at_least_100_microvolt_per_K": {"highest_power_factor_over_relaxation_time_1e10_W_per_m_K2_s": {"300 K": 7.6}, "doping_at_that_power_factor_per_cm3": {"300 K": 3e+20}, "seebeck_coefficient_at_that_power_factor_microvolt_per_K": {"300 K": 100}}, "gap_of_these_bands_eV": 0.92}, "structure": {"cell": {"a": 5.877, "c": 11.575}, "sites": [["Hg", "2a", 0, 0, 0], ["In", "2b", 0, 0, 0.5], ["In", "2c", 0, 0.5, 0.25], ["Se", "8g", 0.2217, 0.2674, 0.639]], "relaxed_in": "r²SCAN+rVV10", "starting_structure": "a measured one from the Crystallography Open Database"}, "ground_state": {"method": "r²SCAN+rVV10", "program": "dft", "energy_above_hull_meV_per_atom": 0, "magnetic_order": "none"}, "notes_on_the_results": {"notes": ["The undoped crystal's own electrons and holes change the coefficient by 10 μV/K or more up to 10¹⁸ per cm³ at 900 K, and the second set's often at heavier doping and lower temperature too. Those values hang on the gap, and on giving electrons and holes the same relaxation time. r²SCAN usually makes a gap too narrow. HSE06 gives these bands a gap of 1.33 eV.", "The bands have a gap of 0.92 eV, against a gap of 1.04 eV without spin–orbit coupling.", "Within 0.3 eV of their top, the valence bands have maxima at Γ (one valley) and at Γ (one valley, 0.10 eV lower).", "The undoped values hang on the gap, and the coefficient above all on the assumption that electrons and holes have the same relaxation time. At 600 and 900 K they hold only for a perfect crystal, since a real one's defects can outnumber so few carriers. At 300 K the gap is too wide for the sums to give them.", "The highest power factor is sought among the dopings of 10¹⁷ to 10²¹ per cm³ that give the coefficient the carriers' own sign, and leave the Fermi level within 0.5 eV of the gap. At 900 K it is still rising at one of those limits. At 300 K its coefficient is under 100 μV/K in size, so the carriers' own conduction of heat would leave a poor thermoelectric."]}, "run_times": {"this_property": ["r²SCAN single point, 2 runs (7 atoms): 7 s (4×4×4 k-mesh) and 12 s (200 k-points) on 4 vCPUs (Intel Xeon).", "r²SCAN single point with band energies, 2 runs (7 atoms, 4×4×4 k-mesh): 7 s (bands at 3 k-points) and 15 s (bands at 62 k-points) on 4 vCPUs (Intel Xeon).", "r²SCAN+SOC single point with band energies, 4 runs (7 atoms, 4×4×4 k-mesh): from 8 s (bands at 21 k-points) to 21 s (bands at 73 k-points) on 16 vCPUs (AMD EPYC), summing to 54 s.", "BoltzTraP2, band interpolation and Boltzmann transport (7 atoms, 10 bands, 127 irreducible k-points): 12 s on 4 vCPUs (AMD EPYC).", "BoltzTraP2, band interpolation and search for valleys (7 atoms, 10 bands, 127 irreducible k-points): 9 s on 4 vCPUs (AMD EPYC).", "Together these used 19 vCPU-minutes."]}}